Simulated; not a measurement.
{"formula": "Ni2MnGa", "space_group": "Fm-3m", "property": "relaxed structure and ground state", "method": {"name": "RPBE", "program": "dft", "in_general": "The crystal is relaxed with density functional theory in a plane-wave PAW code, using RPBE, a GGA functional, with spin. DFT starts from a learned potential's guess (PET-MAD or PET-OMat) where that lies near the starting structure, and from the starting structure too where the guess goes far. A few collinear magnetic orders are tried wherever a moment survives, and the relaxation keeps the starting symmetry unless such an order lowers it. All this is at 0 K, for perfectly ordered crystals, without zero-point energy, spin–orbit coupling, a Hubbard U or long-range dispersion forces."}, "values": {"volume_Å3_per_atom": 12.62, "density_g_per_cm3": 7.96, "formation_energy_eV_per_atom": -0.295, "band_gap_eV": 0.0, "magnetic_order": "ferromagnetic", "net_spin_moment_μB_per_formula_unit": 4.24, "largest_atomic_spin_moment_μB": 3.43}, "structure": {"cell": {"a": 5.867}, "sites": [["Ni", "8c", 0.25, 0.25, 0.25], ["Mn", "4a", 0, 0, 0], ["Ga", "4b", 0.5, 0.5, 0.5]], "relaxed_in": "RPBE", "starting_structure": "a calculated one from the Materials Project", "before_relaxation": {"space_group": "Fm-3m", "cell": {"a": 5.768}, "sites": [["Ni", "8c", 0.25, 0.25, 0.25], ["Mn", "4a", 0, 0, 0], ["Ga", "4b", 0.5, 0.5, 0.5]]}}, "notes_on_the_results": {"notes": ["Relaxed Ni₂MnGa: space group Fm-3m, 4 atoms in the primitive cell, 12.62 Å³ per atom, 7.96 g/cm³", "Neighbours: Ni has 4 Ga at 2.54 Å, 4 Mn at 2.54 Å and 6 Ni at 2.93 Å. Mn has 8 Ni at 2.54 Å and 6 Ga at 2.93 Å. Ga has 8 Ni at 2.54 Å and 6 Mn at 2.93 Å.", "Formation energy: −0.295 eV per atom, from ferromagnetic fcc Ni (space group Fm-3m), α-Mn (space group I-43m, taken as ferrimagnetic, unlike the real metal) and α-Ga (space group Cmce).", "Magnetism: ferromagnetic, with a net moment of 4.24 μB per formula unit (μ₀M = 0.979 T). The moments within atomic spheres, whose radii are about 0.4 of each atom's shortest bond and so grow with it, are Ni 0.39, Mn 3.43, Ga −0.04 μB.", "This is the lowest state found from six collinear starts. On the structure relaxed from parallel spins, rougher runs with fewer k-points give the states these energies in meV per Mn, by the share of Mn–Mn pairs that are opposed: parallel, 0; 1/4 at 4.15 Å and half at 5.87 Å, +47; half at 4.15 Å and all at 5.87 Å, +60; 2/3 at 4.15 Å and 1/3 at 5.87 Å, +61. With each relaxed and with the full k-points, the best other state of short period lies 66 meV per Mn higher. An order that turns over less often, as with two layers up and two down, or unevenly, as with one spin in four, lies closer to parallel spins, at +47 meV per Mn in the rougher runs, but isn't counted as the best other state. At least one more order whose period is longer than the shortest in its direction lies closer too, and isn't counted either. The list leaves out further states, from +78 up.", "Band gap (RPBE): none, so it is a metal. The density of states at the Fermi level, averaged over about 0.1 eV, is 0.69 per eV per atom. Its spin polarisation is 34%, in favour of the minority spin."]}, "run_times": {"this_calculation": ["RPBE single point, 10 runs (spin-polarised): from 3 s (4 atoms, 6×6×6 k-mesh) to 42 s (16 atoms, 256 k-points, light settings) on 4 vCPUs, summing to 1.9 min.", "RPBE relaxation, 2 runs (4 atoms, spin-polarised): 31 s (16×16×16 k-mesh, 4 steps) and 34 s (9×9×9 k-mesh, 7 steps) on 4 vCPUs.", "RPBE relaxation (8 atoms, 864 k-points, spin-polarised, 4 steps): 39 s on 16 vCPUs (Intel Xeon).", "RPBE single point with band energies (4 atoms, 16×16×16 k-mesh, bands at 145 k-points, spin-polarised): 19 s on 4 vCPUs (AMD EPYC).", "Together these used 24 vCPU-minutes."]}}